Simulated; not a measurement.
{"formula": "BiTa3(PO4)6", "space_group": "R3", "property": "second-order optical susceptibility", "method": {"name": "r²SCAN perturbation theory to third order, for the electrons at low frequency with the ions held", "program": "The DFT code, with our own scripts for the figures over directions", "known_error": "In our tests on 17 crystals with gaps over 1.5 eV in r²SCAN, a main entry was typically 15% from the one measured with infrared light and at worst 3 times it, in NaNO₂, and small entries were far rougher."}, "notes": ["The response has local fields but no excitons, and keeps r²SCAN's own gap, which is about 3.6 eV on its k-mesh, though a mesh can miss the band edges.", "d is half of χ⁽²⁾, in Voigt's notation with x along a and z along c. Symmetry, and Kleinman's at low frequency, gives the entries that aren't listed, and all change sign in the inverted crystal.", "A powder's d is Kurtz and Perry's root mean square over orientations, which ignores phase matching. The largest d is a size, without its sign.", "Miller's ratio is the powder's d over the cube of the mean linear susceptibility.", "Where a cation has a lone pair, as Pb, Bi and Sn can, r²SCAN can greatly overstate the polar distortion, as it did in PbTiO₃ and Sn₂P₂S₆.", "The tests that give the known error had no compound of Bi.", "The values leave out spin–orbit coupling.", "The remaining notes are on the crystal's structure and ground state.", "With spin–orbit coupling a gap in r²SCAN is usually too narrow, so it needn't be nearer the real one than the gap without."], "structure": {"cell": {"a": 8.741, "c": 22.483}, "sites": [["Bi", "3a", 0, 0, 0.0001], ["Ta", "3a", 0, 0, 0.2223], ["Ta", "3a", 0, 0, 0.5051], ["Ta", "3a", 0, 0, 0.7221], ["P", "9b", 0.0451, 0.6669, 0.7816], ["P", "9b", 0.0772, 0.3852, 0.2802], ["O", "9b", 0.0201, 0.1874, 0.2745], ["O", "9b", 0.0241, 0.82, 0.4611], ["O", "9b", 0.0597, 0.8491, 0.77], ["O", "9b", 0.0676, 0.834, 0.0629], ["O", "9b", 0.1586, 0.4093, 0.6146], ["O", "9b", 0.158, 0.6873, 0.8374], ["O", "9b", 0.1905, 0.4702, 0.2248], ["O", "9b", 0.1951, 0.4597, 0.3361]], "relaxed_in": "r²SCAN", "starting_structure": "a guess, made by putting other elements into another crystal's structure, and relaxing or resizing it with learned potentials"}, "values": {"powder_d_pm_per_V": 0.74, "largest_d_with_pump_and_harmonic_polarised_alike_pm_per_V": 1.02, "light_polarised_for_that_d": "at θ = 73° from z and φ = −49° from x", "d_pm_per_V": {"d33": -0.98, "d11": -0.68, "d22": 0.44, "d31": 0.42}, "refractive_indices_for_light_polarised": {"across c": 1.785, "along c": 1.757}, "miller_ratio_pm_per_V": 0.074}, "ground_state": {"method": "r²SCAN", "program": "dft", "energy_above_hull_meV_per_atom": 0, "magnetic_order": "none"}, "notes_on_the_results": {"notes": ["The remaining notes are on the crystal's structure and ground state.", "Without spin–orbit coupling, a wide gap in r²SCAN of an oxide of Bi is typically within about 10% of the measured edge of absorption."]}, "run_times": {"this_property": ["r²SCAN DFPT Raman tensors and χ⁽²⁾ with their ground state (34 atoms, 2×2×2 k-mesh, further k-points of its own for the field's response): 3.6 min on 16 vCPUs (Intel Xeon)."]}}